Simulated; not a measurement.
{"formula": "PbZrO3", "space_group": "R-3", "property": "relaxed structure and formation energy", "method": {"name": "r²SCAN+rVV10", "program": "dft", "known_error": "On layered crystals in our tests, it missed measured formation enthalpies by 0.08 eV per atom and volumes by 1.9% on average. Its competing phases and elements may have used any of our builds. Put on one zero, their energies agreed within 0.13 meV per atom in nine of ten, but about one magnetic run in fifty ended in another state."}, "notes": ["A learned potential took the relaxation's first steps, and DFT finished it. No distortion of lower symmetry was looked for, except any that an order of spins or orbitals brings, so the crystal may be unstable against one.", "The values with spin–orbit coupling rest on a further run, with no atom moved. All the others leave it out. In our tests on four compounds of Pb, formation energies lay 0.12 eV per atom below measured enthalpies on average without the coupling, and 0.03 below with it.", "The hull is built from a list of measured and predicted phases of these elements, in the same method. Most of those were relaxed by a learned potential and then loosely by DFT, which in a few left the potential's cell as it was.", "In our tests the cohesive energies of 22 transition metals missed by 0.4 eV per atom on average, and a compound carries its elements' errors in proportion.", "Without spin–orbit coupling, which lowers free atoms of Tl, Pb, Bi and Po, the cohesive energy is too high.", "The formation energy is relative to fcc Pb, ω-Zr (lower in r²SCAN+rVV10 than its usual form) and O₂ molecules.", "The gap in r²SCAN+rVV10 is typically 20 to 30% too narrow, by our tests.", "With spin–orbit coupling a gap in r²SCAN+rVV10 is usually too narrow, so it needn't be nearer the real one than the gap without."], "values": {"formation_energy_eV_per_atom": -2.701, "energy_above_hull_meV_per_atom": 89, "cohesive_energy_eV_per_atom": 6.23, "band_gap_eV": 3.24, "gap_is_direct": false, "least_direct_gap_eV": 3.91, "density_g_per_cm3": 7.0, "volume_Å3_per_atom": 16.43, "magnetic_order": "none", "formation_energy_with_spin_orbit_eV_per_atom": -2.646, "band_gap_with_spin_orbit_eV": 3.0, "least_direct_gap_with_spin_orbit_eV": 3.33, "dimensions_of_bonding": 2, "is_polar": false, "nearest_neighbours_Å": {"Zr–O": 2.08, "Pb–O": 2.3}, "neighbours": {"Pb": "3 O at 2.30 Å [PbO₃ trigonal pyramid]", "Zr": "6 O (3 at 2.08 and 3 at 2.12 Å) [ZrO₆ octahedron, angles 80 to 96°]", "O": "2 Zr at 2.08 and 2.12 Å and 1 Pb at 2.30 Å"}, "shortest_distances_of_other_pairs_Å": {"Zr–Zr": 3.21, "Pb–Pb": 3.64, "Pb–Zr": 3.86}, "lowest_mixture_of_other_formulas": [{"formula": "ZrO2", "space_group": "P2_1/c", "share_of_atoms": 0.6, "formation_energy_eV_per_atom": -3.802, "structure_is_from": "the Materials Project"}, {"formula": "PbO", "space_group": "P4/nmm", "share_of_atoms": 0.4, "formation_energy_eV_per_atom": -1.271, "structure_is_from": "the Materials Project"}], "energy_above_that_mixture_meV_per_atom": 89}, "measured": ["Measured on PbZrO3 (Pbam): density 8.3 g/cm³.", "Measured on ZrPbO3 (Pbam): volume 14.27 Å³/atom (100 K, diffraction).", "Measured on ZrPbO3 (Pbam): volume 14.25 Å³/atom (300 K, diffraction)."], "structure": {"cell": {"a": 5.561, "c": 18.403}, "sites": [["Pb", "6c", 0, 0, 0.1203], ["Zr", "6c", 0, 0, 0.3367], ["O", "18f", 0.0042, 0.3652, 0.939]], "relaxed_in": "r²SCAN+rVV10", "before_relaxation": {"source": "a calculated one from the Alexandria database", "space_group": "R-3", "cell": {"a": 5.634, "c": 19.418}, "sites": [["Pb", "6c", 0, 0, 0.1144], ["Zr", "6c", 0, 0, 0.3353], ["O", "18f", 0.0026, 0.3631, 0.9416]]}}, "notes_on_the_results": {"notes": ["Through its 3 O, Pb shares corners with 6 Zr. Through its 6 O, Zr shares edges with 3 Zr, and corners with 6 Pb.", "The strongest bonds, judged by their lengths, form layers, and the shortest contact between those is Pb–O at 3.31 Å.", "Another structure of this formula, a measured one (COD 2003071) in space group Pbam, lies 63 meV per atom below the crystal. That structure has a formation energy of −2.764 eV per atom and 14.2 Å³ per atom, and is listed with 40 atoms in its primitive cell. On its own mesh of k-points, that structure's gap is 3.2 eV in r²SCAN+rVV10.", "No moments survive from a start with parallel spins.", "The band gap is indirect, from Γ to a point near k = (0.56, −0.25, 0.17). The least direct gap lies at a point near k = (0.18, −0.14, 1.5). Here k is in the reciprocal axes of the conventional cell."]}, "run_times": {"relaxation_and_ground_state": ["The learned potential PET-MAD, first guess at the structure, which DFT may not use (10 atoms): 11 s on 4 vCPUs (AMD EPYC).", "r²SCAN+rVV10 single point, 2 runs (10 atoms): 7 s (50 k-points) and 11 s (4×4×4 k-mesh, spin-polarised) on 4 vCPUs (AMD EPYC).", "r²SCAN+rVV10 relaxation (10 atoms, 4×4×4 k-mesh, 8 steps): 13 s on 4 vCPUs (AMD EPYC).", "r²SCAN+rVV10 relaxation (10 atoms, 245 k-points, 2 steps): 6 s on 16 vCPUs (AMD EPYC).", "r²SCAN+rVV10 single point with band energies, 3 runs (10 atoms, 4×4×4 k-mesh): from 7 s (bands at 69 k-points) to 13 s (bands at 62 k-points) on 4 vCPUs (AMD EPYC), summing to 32 s.", "r²SCAN+rVV10+SOC single point with band energies, 2 runs (10 atoms, 50 k-points): 8 s (bands at 11 k-points) and 9 s (with a search for the band edges over many further k-points) on 16 vCPUs (AMD EPYC).", "Together these used 11 vCPU-minutes."]}}